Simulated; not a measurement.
{"formula": "Sr2ZnGe2Si", "space_group": "P6_3/mmc", "property": "plasma frequency and Fermi velocity", "method": {"name": "r²SCAN", "program": "The DFT code and BoltzTraP2 26.3.1", "known_error": "In our tests on 28 metals, its plasma frequencies missed the measured ones by 13% in the median and were mostly too high, most of all in the magnets Fe and FeSn, at 1.7 and 2.6 times the measured."}, "notes": ["BoltzTraP2 interpolated the bands from 7425 irreducible k-points. The sums over the Fermi surface are at 300 K, without spin–orbit coupling. The plasma frequency is Drude's, unscreened. All electrons are taken to have one mean free path λ, which isn't calculated. Correlations that make electrons heavier are left out."], "caution": "Some of these results are doubtful; see the notes after them.", "values": {"plasma_frequency_eV": 1.1, "rms_fermi_velocity_1e5_m_per_s": 3.9, "resistivity_times_mean_free_path_1e-16_ohm_m2": 178, "lowest_plasma_frequency_eV": 0.79, "highest_plasma_frequency_eV": 1.23, "resistivity_times_mean_free_path_along_best_axis_1e-16_ohm_m2": 149, "resistivity_times_mean_free_path_along_worst_axis_1e-16_ohm_m2": 296}, "structure": {"cell": {"a": 4.223, "c": 19.03}, "sites": [["Sr", "4e", 0, 0, 0.132], ["Zn", "2c", "1/3", "2/3", 0.25], ["Ge", "4f", "1/3", "2/3", 0.0251], ["Si", "2d", "1/3", "2/3", 0.75]], "relaxed_in": "r²SCAN", "starting_structure": "a calculated one, made by putting other elements into a structure from the Materials Project or the Crystallography Open Database and relaxing it with the learned potential PET-OMat"}, "ground_state": {"method": "r²SCAN", "program": "dft", "energy_above_hull_meV_per_atom": 21, "magnetic_order": "none"}, "notes_on_the_results": {"notes": ["The plasma frequency is 1.23 eV in the ab plane and 0.79 along c, with a root mean square of 1.10. On their own k-mesh, these sums have 0.075 states per eV and atom at the Fermi level.", "The resistivity times λ is 149 × 10⁻¹⁶ Ω m² in the ab plane and 296 along c, with a harmonic mean of 178.", "In this method it has few carriers, whose number rests on a slight overlap of the bands, so these figures are only rough.", "The remaining notes are on the crystal's structure and ground state.", "The ground state's bands, in r²SCAN, touch or overlap only slightly, and that functional can close a real gap."]}, "run_times": {"this_property": ["r²SCAN single point with band energies (12 atoms, 162 k-points, bands at 32 k-points): 15 s on 4 vCPUs (AMD EPYC).", "r²SCAN single point with band energies, 16 runs (12 atoms, 162 k-points): from 8 s (bands at 90 k-points) to 56 s (bands at 1,857 k-points) on 16 vCPUs (AMD EPYC), summing to 8.2 min.", "BoltzTraP2, band interpolation and Boltzmann transport, 6 runs (12 atoms): from 4 s (7 bands, 32 irreducible k-points) to 1.9 min (9 bands, 2,728 irreducible k-points) on 4 vCPUs (AMD EPYC), summing to 2.4 min.", "BoltzTraP2, band interpolation and Boltzmann transport (12 atoms, 9 bands, 7,425 irreducible k-points): 7.3 min on 32 vCPUs (AMD EPYC).", "Together these used 6.2 vCPU-hours."]}}